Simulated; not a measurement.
{"step": "HCOOH* → COOH* + H*", "covered_by": "tmm*, 3 in the cell, or 2.2 a nm²", "abbreviations": {"tmm": "trimethylenemethane, C4H6"}, "face": "Ru(10-15)", "about": "Part of a network of reactions for the thermal atomic layer deposition of Ru on itself. The slab was cut from the crystal at rev-vdW-DF2's lattice (a = 2.711, c = 4.276 Å), and is 7.2 Å thick, with its lowest 50% of atoms held. It has narrow (0001) terraces, between steps of both close-packed sorts. In rev-vdW-DF2's tests of this slab with Cl, CO and an adatom, a finer k-mesh than the energies' moved an energy of adsorption by up to 0.01 eV (0.6%), a wider cell (where the site was the same) by 0.01 eV (0.6%), and more held layers by 0.13 eV (7.0%), where the percentages are of those energies' mean size.", "method": "Plane-wave PAW DFT in our DFT code. rev-vdW-DF2 made the structures and vibrations, from starts that learned potentials proposed, and r²SCAN+rVV10, optB88-vdW and RPBE are single points on those structures. optB88-vdW is close kin to rev-vdW-DF2, so their agreement shows little. RPBE has no dispersion, so it binds large fragments too weakly, to the slab and to each other. A star marks what is adsorbed. Energies are electronic, with no zero-point energy unless they say so. PET-MAD ran with D3 dispersion. The slab is Ru80, with its lowest 40 atoms held, in a cell of 1.35 nm² by 25 Å, with a dipole correction. Its k-mesh is 2×2 shifted for structures and 3×3 for energies, which are extrapolated from a Gaussian smearing of 0.2 eV. Each energy had a search for lower electronic states. rev-vdW-DF2's also tested for a magnet, and the other methods have spin only where it found one. In a bond or a structure the slab's atoms are marked (s) and the layer's (l), and z is from the slab's highest atom under the layer alone. Atoms count as bonded within 1.22 times the sum of their covalent radii plus 0.1 Å, and hollows of different stacking aren't told apart. Wavenumbers are with the slab held still, so by the reduced mass the stretch of a bond to one of its atoms is too low, by up to about half where that atom is much the lighter. The layer is held still too, so the stretch of a heavy atom's bond to one of its light atoms can be several times too low. The layer's copies are spectators, and whatever the equation names is added to them. Every structure has that same count, which stay whole on the slab but are arranged anew, and its energy is taken against the layer alone, as its own search arranged it, which needn't be the lowest way. What is added can squeeze the spectators into the rest of a small cell, which can cost more than on a wide face at this coverage. Only a metal atom that is added, bare or in a complex, may bond to spectators, and not if one of its ligands is their like. Any other bond to one counts as another species, and so as another step. Whether such a layer would form, or last at a process's temperature, isn't tested here. Each reactant and product is at its lowest found, in a cell of its own with the whole layer.", "the_layer_alone_in_rev-vdW-DF2": {"copies_by_their_bonds": {"C to 1 Ru (×4)": 2, "C to 1 Ru (×3)": 1}}, "search": "The learned potential PET-MAD began 18 scans and 40 guesses with the bonds half made, tried tops in 80 further arrangements of the spectators, and refined the lowest. A further search put DFT's top on the clean face among the spectators. DFT tried only the lowest few paths, and a lower one may exist. Moves between sites, of the spectators too, are taken to be faster than the step.", "known_errors": ["Against 15 barriers of small molecules on Ru, Rh, Ir and NiAl, derived from measurements (three are those of functionals that match molecular beams, one of them RPBE), the mean absolute error was 0.41 eV (46% of the mean size) in rev-vdW-DF2, 0.50 (55%) in r²SCAN+rVV10, 0.35 (39%) in optB88-vdW and 0.16 (18%) in RPBE. On average rev-vdW-DF2 put the 7 from the gas 0.56 eV (77%) too low, the 5 splittings on the surface 0.29 eV (31%) too low and the 3 recombinations 0.28 eV (22%) too high. In rev-vdW-DF2, 29 differences between them of over 0.2 eV (0.87 on average) were 58% off, and 86% had the right sign. So rev-vdW-DF2 missed our pass mark (0.2 eV and 25%, with differences under 50% off and 85% right in sign). RPBE met it. Trends between faces are barely tested. No measured case had a halogen, a precursor or a large ligand, or was on Mo or a silicide.", "That check is of clean faces. Among spectators only two values were checked, water's binding among O on Ru and CO's barrier to burning among O on Rh (with 0.44 of a layer, against the measured 0.5), and the mean absolute error was 0.18 eV (20% of the mean size) in rev-vdW-DF2, 0.33 (37%) in r²SCAN+rVV10, 0.18 (21%) in optB88-vdW and 0.27 (30%) in RPBE. These are too few for a pass.", "A lower arrangement may exist. A fragment that is no step's reactant has seldom had such a start.", "Of 161 random states and tops on covered faces, a search twice as long from another seed found one lower by over 0.1 eV for 29 (18%), by 1.12 eV at most, and only a higher one for 25. It found one for 1 of the 2 that had none.", "In 14 random cases with no spin in the narrower cells, VASP's r²SCAN+rVV10 gave the saddles' heights over their two ends within 0.008 eV of this program's on average (1.0% of their mean size), and 0.04 eV at worst."], "outcome": "The top is a saddle that was converged on DFT's forces, with a negative curvature along its mode. DFT relaxations from its two sides gave the structures before and after it. Those could stop at 0.05 eV/Å, so either may be a shelf and no true minimum.", "top_above_the_reactants_eV": {"covered": {"r²SCAN+rVV10": 0.6, "optB88-vdW": 0.61, "RPBE": 0.48}, "clean": {"rev-vdW-DF2": 0.19, "r²SCAN+rVV10": 0.24, "optB88-vdW": 0.19, "RPBE": 0.16}}, "top_above_the_free_molecule_eV": {"covered": {"r²SCAN+rVV10": -0.94, "optB88-vdW": -0.68, "RPBE": 0.1, "signs": "differ, but only by RPBE's"}, "clean": {"rev-vdW-DF2": -1.11, "r²SCAN+rVV10": -1.36, "optB88-vdW": -1.1, "RPBE": -0.37}}, "top_above_the_products_eV": {"covered": {"r²SCAN+rVV10": 1.1, "optB88-vdW": 1.09, "RPBE": 1.07}, "clean": {"rev-vdW-DF2": 0.73, "r²SCAN+rVV10": 0.79, "optB88-vdW": 0.72, "RPBE": 0.81}}, "reaction_energy_eV": {"covered": {"rev-vdW-DF2": -0.49, "r²SCAN+rVV10": -0.5, "optB88-vdW": -0.48, "RPBE": -0.58, "range": "0.10 eV, 20% of their mean size (0.02 eV without RPBE)", "signs": "agree"}, "clean": {"rev-vdW-DF2": -0.53, "r²SCAN+rVV10": -0.54, "optB88-vdW": -0.53, "RPBE": -0.65}}, "rise_of_the_top_from_the_clean_face_eV": {"r²SCAN+rVV10": 0.42, "optB88-vdW": 0.42, "RPBE": 0.47, "signs": "agree"}, "rates": {"about": "By transition-state theory, at kT/h over the highest in free energy of the top and the two sides, with no tunnelling, diffusion or count of equivalent paths. Where two fragments meet, a constant is per site, and is to be multiplied by both coverages. The adsorbate's atoms vibrate harmonically on a rigid slab, with imaginary modes and those under 50 cm⁻¹ raised to that, which understates the entropy of what is loosely bound. They leave out the layer's own vibrations and the entropy of its arrangements.", "°C": [200, 300, 400], "forward": {"rev-vdW-DF2_zero_point_change_to_the_top_eV": -0.1, "rev-vdW-DF2_prefactor_over_the_top_at_300_°C_per_s": "6.9e+12", "log10_rate_constant_per_s": {"rev-vdW-DF2": [7.8, 8.7, 9.4], "r²SCAN+rVV10": [7.5, 8.5, 9.2], "optB88-vdW": [7.4, 8.4, 9.1], "RPBE": [8.7, 9.5, 10.0], "range": [1.3, 1.1, 0.9], "range_without_RPBE": [0.4, 0.3, 0.3]}}, "backward": {"rev-vdW-DF2_zero_point_change_to_the_top_eV": 0.01, "rev-vdW-DF2_prefactor_over_the_top_at_300_°C_per_s": "3.9e+12", "log10_rate_constant_per_s": {"rev-vdW-DF2": [1.2, 3.2, 4.6], "r²SCAN+rVV10": [0.8, 2.9, 4.3], "optB88-vdW": [0.9, 3.0, 4.4], "RPBE": [1.2, 3.2, 4.6], "range": [0.4, 0.3, 0.3], "range_without_RPBE": [0.4, 0.3, 0.3]}}, "from_the_gas": {"about": "Of an ideal gas that is trapped at every collision, and then either leaves or takes this step, on 15 sites a nm². It assumes a free way to where the path begins, which may be a ready hole in the layer, so the real chance may be orders of magnitude lower.", "collisions_per_site_and_s_at_10_Pa": [12000.0, 11000.0, 10000.0], "log10_chance_per_collision_if_the_way_in_is_free": {"rev-vdW-DF2": [0.0, 0.0, 0.0], "r²SCAN+rVV10": [0.0, 0.0, 0.0], "optB88-vdW": [0.0, 0.0, 0.0], "RPBE": [-4.6, -4.5, -4.4], "range": [4.6, 4.5, 4.4], "range_without_RPBE": [0.0, 0.0, 0.0]}}}, "in_rev-vdW-DF2": {"apart": {"HCOOH*": "O to 1 Ru (×2); C to 1 Ru", "H*": "H to 2 Ru", "COOH*": "O to 1 Ru; C to 1 Ru"}, "along_the_path": {"before": {"eV_against_the_top_on_the_structures_mesh": 0.0, "parting_C2–H3_Å": 1.26, "bonded": "O to 1 Ru; C to 1 Ru; H to 1 Ru"}, "top": {"eV_against_the_top_on_the_structures_mesh": 0.0, "parting_C2–H3_Å": 1.34, "bonded": "O to 1 Ru; C to 1 Ru; H to 1 Ru"}, "after": {"eV_against_the_top_on_the_structures_mesh": -0.58, "parting_C2–H3_Å": 2.61, "bonded": "O to 1 Ru; C to 1 Ru; H to 2 Ru"}}, "at_the_top": {"bonds_to_the_slab_Å": {"O1–Ru(s)": [2.09], "C2–Ru(s)": [2.03], "H3–Ru(s)": [1.77]}, "own_bonds_Å": {"O1–C2": 1.3, "C2–H3": 1.34, "C2–O4": 1.37, "O4–H5": 0.98}, "bader_charge_e": -0.51, "bader_charges_e": {"O1": -1.1, "C2": 1.13, "H3": -0.03, "O4": -1.07, "H5": 0.56}, "work_function_eV": {"the_layer_alone": 4.23, "with_it": 4.15}, "wavenumbers_cm-1": "127i 48 130 199 246 353 500 622 820 849 1040 1216 1311 1648 3552", "to_the_nearest_spectators_Å": ["O4–H(l) 2.45", "C2–H(l) 3.65", "O1–H(l) 4.67"], "structure_Å": "O1 0.00 0.00 2.00; C2 0.32 -1.25 1.88; H3 -0.68 -2.06 1.50; O4 0.91 -1.81 2.98; H5 0.99 -1.09 3.65; Ru(s) -0.04 0.57 -0.01; Ru(s) 0.31 -2.11 0.04; H(l) 1.60 -4.08 2.38; H(l) 3.91 -1.30 1.23; H(l) 4.12 2.08 1.31"}}, "notes": ["On the clean face, the saddle's mode hardly changes the reacting C–H distance, so it's mainly another motion, such as a turn, a slide or an approach to the slab."], "doubts": ["The barrier to getting through the layer from the gas has no estimate here, and may be what limits this step.", "Some of these results are doubtful; see the notes after them."], "notes_on_the_results": {"doubts": ["In rev-vdW-DF2 1 of 5 starts of HCOOH* didn't stay as they were. The lowest of those became COOH* + H*, 0.45 eV above the given state, which may be short-lived.", "In rev-vdW-DF2 1 of 5 starts of HCOOH* on the clean face didn't stay as they were. The lowest of those became COOH* + H*, 0.36 eV below the given state, which may be short-lived."]}, "run_times": ["a search for a fragment's layers with the learned potential PET-MAD (160 atoms): 4,257 s on 16 vCPUs (AMD EPYC).", "anneals by molecular dynamics, and relaxations with a learned potential, and not DFT (110 atoms): 30 s on one shared H100.", "relaxations with a learned potential, and not DFT (110 atoms): 2 s on one shared H100.", "rev-vdW-DF2 relaxation of a slab in our DFT code, 5 runs (110 atoms): 142 to 416 s each on 16 vCPUs (AMD EPYC).", "rev-vdW-DF2 single point on a slab in our DFT code, with a search for lower electronic states, 3 runs (110 to 115 atoms): 81 to 771 s each on 16 vCPUs (AMD EPYC, Intel Xeon).", "a search for a fragment's poses with the learned potential PET-MAD (85 atoms): 499 s on 16 vCPUs (AMD EPYC).", "a search for a step's saddles with the learned potential PET-MAD, 3 runs (85 to 115 atoms): 1,362 to 2,050 s each on 16 vCPUs (Intel Xeon).", "a search for a fragment's poses among spectators with the learned potential PET-MAD (115 atoms): 485 s on 16 vCPUs (AMD EPYC).", "rev-vdW-DF2 search for a saddle and its ends in our DFT code, with the learned potential PET-MAD choosing the steps, 3 runs (115 atoms): 1,485 to 4,044 s each on 16 vCPUs (Intel Xeon).", "r²SCAN+rVV10 single point on a slab in our DFT code, with a search for lower electronic states, 2 runs (110 to 115 atoms): 295 to 358 s each on 16 vCPUs (AMD EPYC, Intel Xeon).", "optB88-vdW single point on a slab in our DFT code, with a search for lower electronic states, 2 runs (110 to 115 atoms): 73 to 193 s each on 16 vCPUs (AMD EPYC, Intel Xeon).", "RPBE single point on a slab in our DFT code, with a search for lower electronic states, 2 runs (110 to 115 atoms): 45 to 60 s each on 16 vCPUs (AMD EPYC).", "rev-vdW-DF2 force constants of an adsorbate by finite differences in our DFT code (115 atoms): 1,145 s on 16 vCPUs (Intel Xeon)."]}